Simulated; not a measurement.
{"formula": "AgNI", "space_group": "P2_1/c", "property": "electric field gradients and quadrupole couplings", "method": {"name": "r²SCAN+rVV10", "program": "dft", "known_error": "In our tests on 74 crystals, 83 quadrupole couplings of various elements lay typically 10% from the measured ones, and within 25% four times in five, though small ones can be far off."}, "notes": ["The gradients are for atoms at rest. Vzz is the tensor's principal value of largest size. A coupling is the size of eQVzz/h, for the isotope's tabulated quadrupole moment Q (Stone, IAEA, INDC(NDS)-0833, 2021).", "Spin–orbit coupling is left out, which can move the gradients at and beside I. In our tests it moved some heavy elements' by next to nothing, and Bi's in Bi₂Se₃ by over half.", "The remaining notes are on the crystal's structure and ground state.", "r²SCAN+rVV10 puts Cu's and Ag's filled d levels too high, so such a compound's gap is typically 1 to 2 eV too narrow, and can close.", "With spin–orbit coupling a gap in r²SCAN+rVV10 is usually too narrow, so it needn't be nearer the real one than the gap without."], "caution": "Some of these results are doubtful; see the notes after them.", "structure": {"cell": {"a": 10.244, "b": 4.226, "c": 7.973, "beta": 100.11}, "sites": [["Ag", "4e", 0.0659, 0.144, 0.3732], ["N", "4e", 0.4815, 0.1018, 0.4604], ["I", "4e", 0.1935, 0.607, 0.6213]], "relaxed_in": "r²SCAN+rVV10", "starting_structure": "a calculated one from the Alexandria database"}, "values": {"sites": {"Ag": {"Vzz_1e21_V_per_m2": 6.57, "asymmetry": 0.91}, "N": {"Vzz_1e21_V_per_m2": -11.4, "asymmetry": 0.01, "isotope": "14N", "quadrupole_coupling_size_MHz": 5.66, "highest_NQR_line_MHz": 4.25}, "I": {"Vzz_1e21_V_per_m2": 16.7, "asymmetry": 0.93, "Vzz_axis": "at 37° to its shortest bond (to Ag)", "isotope": "127I", "quadrupole_coupling_size_MHz": 278, "highest_NQR_line_MHz": 74.4}}}, "ground_state": {"method": "r²SCAN+rVV10", "program": "dft", "energy_above_hull_meV_per_atom": 23, "magnetic_order": "none"}, "notes_on_the_results": {"notes": ["By Löwdin's projections, I's p orbital along the axis of Vzz holds 1.74 electrons, and the two across it 1.83 each on average. These counts move charge from anions to cations, so they compare only between sites with like neighbours, and to about 0.03 electron. In our tests an imbalance of under 0.2 electron followed the gradient poorly.", "Where the asymmetry is near 1, Vzz's sign and axis say little."]}, "run_times": {"this_property": ["r²SCAN+rVV10 single point with electric field gradients (12 atoms, 120 k-points): 21 s on 16 vCPUs (Intel Xeon).", "r²SCAN+rVV10 single point (12 atoms, 120 k-points): 20 s on 16 vCPUs (Intel Xeon).", "Together these used 11 vCPU-minutes."]}}